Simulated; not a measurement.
{"fragment": "SiI2OC(CH3)(CHC(CH3)(O))", "formula": "SiC5H7O2I2", "face": "PtSi(011)", "about": "Part of a network of reactions for the thermal atomic layer deposition of PtSi on itself. The slab was cut from the crystal at rev-vdW-DF2's lattice (a = 5.657, b = 3.626, c = 5.967 Å), and is 8.2 Å thick, with its lowest 50% of atoms held and Si outermost. In rev-vdW-DF2 it had the lowest surface energy of 37 endings of 9 low-index faces that aren't polar, each in its smallest cell, at chemical potentials midway between those of the film's equilibria with its two neighbouring solids. In rev-vdW-DF2's tests of this slab with Cl, CO and an adatom, a finer k-mesh than the energies' moved an energy of adsorption by up to 0.02 eV (1.4%), and more held layers by 0.11 eV (9.7%), where the percentages are of those energies' mean size.", "method": "Plane-wave PAW DFT. rev-vdW-DF2 made the structures and vibrations, from starts that learned potentials proposed, and r²SCAN+rVV10, optB88-vdW and RPBE are single points on those structures. optB88-vdW is close kin to rev-vdW-DF2, so their agreement shows little, and RPBE has no dispersion, so it binds large fragments too weakly. A star marks what is adsorbed. Each fragment is alone in its cell on a clean face, where a film that grows is crowded and rough. Energies are electronic, with no zero-point energy unless they say so. The slab is Pt48Si48, with its lowest 48 atoms held, in a cell of 1.58 nm² by 25 Å, with a dipole correction. Its k-mesh is 2×2 shifted for structures and 2×2 shifted for energies, which are extrapolated from a Gaussian smearing of 0.2 eV. Each energy had a search for lower electronic states. rev-vdW-DF2's also tested for a magnet, and the other methods have spin only where it found one. Free molecules and solids were relaxed in rev-vdW-DF2 too, in cells and meshes of their own, and each method has one cutoff for them and the slab. Atoms count as bonded within 1.22 times the sum of their covalent radii plus 0.1 Å, and hollows of different stacking aren't told apart. Wavenumbers are with the slab held still, so by the reduced mass the stretch of a bond to one of its atoms is too low, by up to about half where that atom is much the lighter.", "search": "The learned potential PET-MAD relaxed 112 starts, which were made by docking it at random sites. It then tried 96 changes to the lowest. Another learned potential relaxed 144 more starts. DFT relaxed 4 of the proposed structures.", "known_errors": ["Against 9 binding energies of H, O and small molecules on Ru, Rh and Ir, derived from measurements, the mean absolute error was 0.33 eV (29% of the mean size) in rev-vdW-DF2, 0.49 (43%) in r²SCAN+rVV10, 0.33 (29%) in optB88-vdW and 0.29 (25%) in RPBE. In rev-vdW-DF2, all of them were too strong. RPBE's error is mostly that of NH₃ and two alkanes, which it binds too weakly or not at all. In rev-vdW-DF2, 7 differences between them of over 0.2 eV (0.61 on average) were 25% off, and 100% had the right sign. So rev-vdW-DF2 missed our pass mark (0.2 eV and 25%, with differences under 50% off and 85% right in sign). Trends between faces are barely tested. No measured case had a halogen, a precursor or a large ligand, or was on Mo or a compound.", "A random 75 early fragments were searched again, about three times as hard and from another seed. In rev-vdW-DF2 that found a state over 0.1 eV lower (3% of a mean formation energy) in 6 of them, by at most 0.8 eV. The larger ones among them had had about 50 to 65 starts on PET-MAD, where later ones have 112."], "first_starts_that_became_something_else_on_PET-MAD": {"SiIOC(CH3)(CHC(CH3)(O))* + I*": 31, "cyclo[C(CH3)CHC(CH3)OSiIO]* + I*": 7, "SiOC(CH3)(CHC(CH3)(O))* + 2 I*": 4, "acac* + SiI2*": 2, "others": 7}, "formation_energy_eV": {"reaction": "5 CH4(g) + 2 H2O(g) + SiH4(g) + 2 HI(g) → SiI2OC(CH3)(CHC(CH3)(O))* + 11.5 H2(g)", "rev-vdW-DF2": 0.23, "r²SCAN+rVV10": 0.38, "optB88-vdW": 0.01, "RPBE": 3.41, "range": "3.40 eV, 337% of their mean size (0.37 eV without RPBE)", "signs": "too near zero to tell"}, "in_rev-vdW-DF2": {"bonded": "O to 1 Si; C to 1 Si; Si to 1 Pt; I to 1 Si", "bonds_to_the_slab_Å": {"O6–Si(s)": [1.68], "C9–Si(s)": [1.97], "Si15–Pt(s)": [2.35], "I17–Si(s)": [2.63]}, "own_bonds_Å": {"C1–C5": 1.49, "C5–O6": 1.4, "C5–C7": 1.35, "C7–C9": 1.5, "C9–C10": 1.53, "C9–O14": 1.46, "O14–Si15": 1.64, "Si15–I16": 2.49, "Si15–I17": 2.86}, "bader_charge_e": -1.2, "bader_charges_e": {"C1": 0.03, "C5": 0.45, "O6": -1.35, "C7": -0.02, "C9": -0.13, "C10": 0.02, "O14": -1.32, "Si15": 1.71, "I16": -0.4, "I17": -0.35}, "work_function_eV": {"clean": 5.07, "with_it": 4.65}, "d_band_centre_of_the_bonded_atoms_when_clean_eV": -3.52, "largest_move_of_a_slab_atom_Å": 0.28, "poses_and_their_eV_above_it_on_the_structures_mesh": [["O to 1 Si; C to 1 Si; Si to 1 Pt; I to 1 Si", 0.0], ["O to 1 Si; C to 1 Si; Si to 1 Pt; I to 1 Si (×2)", 0.07], ["O to 1 Si; C to 1 Si; Si to 1 Pt; I to 1 Si", 0.11], ["O to 1 Si; C to 1 Si; Si to 1 Si", 0.12]], "structure_Å": "C1 0.00 0.00 2.74; H2 0.62 0.36 1.90; H3 0.58 -0.73 3.31; H4 -0.22 0.87 3.37; C5 -1.27 -0.59 2.22; O6 -2.09 0.34 1.59; C7 -1.58 -1.90 2.33; H8 -0.84 -2.53 2.83; C9 -2.84 -2.63 1.95; C10 -4.09 -2.00 2.59; H11 -5.01 -2.50 2.26; H12 -4.00 -2.08 3.69; H13 -4.16 -0.94 2.31; O14 -2.67 -3.98 2.48; Si15 -3.07 -5.32 1.62; I16 -2.05 -7.18 2.93; I17 -5.79 -5.56 2.48; Si(s) -1.98 0.51 -0.08; Si(s) -3.12 -2.70 0.00; Pt(s) -3.34 -5.07 -0.70; Si(s) -5.73 -5.39 -0.14"}, "run_times": ["a search for a fragment's poses with the learned potential PET-MAD (113 atoms): 893 s on 16 vCPUs (AMD EPYC).", "relaxations with a learned potential, and not DFT (113 atoms): 27 s on one shared H100.", "rev-vdW-DF2 relaxation of a slab, 5 runs (96 to 113 atoms): 43 to 438 s each on 16 vCPUs (AMD EPYC, Intel Xeon).", "rev-vdW-DF2 single point on a slab, with a search for lower electronic states, 4 runs (96 to 113 atoms): 25 to 1,091 s each on 16 vCPUs (AMD EPYC, Intel Xeon).", "r²SCAN+rVV10 single point on a slab, with a search for lower electronic states, 2 runs (96 to 113 atoms): 137 to 235 s each on 16 vCPUs (AMD EPYC).", "optB88-vdW single point on a slab, with a search for lower electronic states, 2 runs (96 to 113 atoms): 37 to 42 s each on 16 vCPUs (AMD EPYC).", "RPBE single point on a slab, with a search for lower electronic states, 2 runs (96 to 113 atoms): 25 to 109 s each on 16 vCPUs (AMD EPYC).", "rev-vdW-DF2 force constants of an adsorbate by finite differences in the DFT code, 3 runs (113 atoms): 1,206 to 3,100 s each on 16 vCPUs (AMD EPYC, Intel Xeon)."]}